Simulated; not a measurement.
{"formula": "ErMgInS4", "space_group": "Imma", "property": "effective masses", "method": {"name": "r²SCAN without spin–orbit coupling or phonons, as the bare bands' conductivity masses, averaged over each edge's carriers at 300 K", "program": "Our DFT code and BoltzTraP2 26.3.1", "known_error": "We have no test with 4f electrons in the core, and in our tests against HSE06 with spin–orbit coupling, r²SCAN's mean masses were 8% off for the electrons of 12 semiconductors and 13% off for the holes of nine, which were mostly too light."}, "notes": ["A carrier's mass is the harmonic mean over directions.", "The distance to the next band is the least at one k-point, among the states within 0.1 eV of the edge.", "Spin–orbit coupling on its heavy atoms can change the masses markedly.", "Real 4f levels, which are left out, can lie within the gap, and then take the place of a band edge.", "The remaining notes are on the crystal's structure and ground state.", "Er is calculated as trivalent, with its 4f electrons held in the core, so their moment and levels are left out. Its PAW file is pslibrary's, regenerated with an added f projector that was set by agreement with VASP.", "The gap in r²SCAN is typically 20 to 30% too narrow, by our tests."], "structure": {"cell": {"a": 7.681, "b": 7.731, "c": 10.882}, "sites": [["Er", "4a", 0, 0, 0], ["Mg", "4c", 0.25, 0.25, 0.25], ["In", "4e", 0, 0.25, 0.632], ["S", "8h", 0, 0.0211, 0.2467], ["S", "8i", 0.2426, 0.25, 0.0083]], "relaxed_in": "r²SCAN", "starting_structure": "a calculated one from the Alexandria database"}, "values": {"electron_mass_mₑ": 0.22, "electron_masses_by_direction_mₑ": {"along a": 0.2, "along c": 0.23, "along b": 0.25}, "electron_density_of_states_mass_mₑ": 0.22, "effective_density_of_conduction_states_at_300_K_per_cm3": 2.5e+18, "conduction_bottom_at": "Γ", "distance_to_the_next_conduction_band_eV": 1.01, "hole_mass_mₑ": 1.1, "hole_masses_by_direction_mₑ": {"along b": 0.83, "along c": 1.1, "along a": 1.4}, "hole_density_of_states_mass_mₑ": 2.0, "effective_density_of_valence_states_at_300_K_per_cm3": 7e+19, "valence_top_at": "Γ", "distance_to_the_next_valence_band_eV": 0.0}, "ground_state": {"method": "r²SCAN", "program": "our DFT code", "energy_above_hull_meV_per_atom": 18, "magnetic_order_without_4f_moments": "none"}, "run_times": {"this_property": ["Our DFT code, r²SCAN single point with band energies (14 atoms, 3×3×3 k-mesh, bands at 38 k-points): 10 s on 4 vCPUs (AMD EPYC).", "Our DFT code, r²SCAN single point with band energies, 5 runs (14 atoms, 3×3×3 k-mesh): from 7 s (bands at 217 k-points) to 10 s (bands at 320 k-points) on 16 vCPUs (AMD EPYC), summing to 43 s.", "BoltzTraP2, band interpolation and Boltzmann transport (14 atoms, 5 bands, 667 irreducible k-points): 16 s on 4 vCPUs (AMD EPYC).", "Together these used 13 vCPU-minutes."]}}